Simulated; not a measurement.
{"formula": "NaGaPH", "space_group": "P3m1", "property": "band gap under pressure", "method": {"name": "r²SCAN, from cells of slightly less and more volume with the shape and atoms relaxed, at 0 K", "program": "dft", "known_error": "In our tests of r²SCAN on nine mostly stiff crystals without moments, the gap's dE/d ln V was on average 1.0 eV from the measured one and its dE/dP 7 meV per GPa, though a soft crystal's error per GPa can be many times that."}, "notes": ["The remaining notes are on the crystal's structure and ground state.", "The gap in r²SCAN is typically 20 to 30% too narrow, by our tests."], "caution": "Some of these results are doubtful; see the notes after them.", "values": {"gap_slope_with_pressure_meV_per_GPa": 24.1, "gap_slope_with_log_volume_eV": -0.84, "least_direct_gap_slope_with_log_volume_eV": -4.48, "hydrostatic_bulk_modulus_GPa": 34.7}, "structure": {"cell": {"a": 3.818, "c": 5.474}, "sites": [["Na", "1a", 0, 0, 0], ["Ga", "1b", "1/3", "2/3", 0.479], ["P", "1c", "2/3", "1/3", 0.6301], ["H", "1b", "1/3", "2/3", 0.1792]], "relaxed_in": "r²SCAN", "starting_structure": "a calculated one, made by putting other elements into a structure from the Materials Project or the Crystallography Open Database and relaxing it with the learned potential PET-OMat"}, "ground_state": {"method": "r²SCAN", "program": "dft", "energy_above_hull_meV_per_atom": 16, "band_gap_eV": 2.25, "magnetic_order": "none"}, "notes_on_the_results": {"notes": ["With 2% less and more volume (steps of 0.02 in ln V), and the shape and atoms relaxed, the pressure changes by +0.72 and −0.67 GPa, which is a bulk modulus of 34.7 GPa. Each 1% of volume changes a by 0.15% and c by 0.70%.", "The r²SCAN gap changes by +17 meV when squeezed and by −17 meV when stretched, so dE/d ln V is −0.84 eV and dE/dP is 24.1 meV per GPa.", "The least direct gap changes by +89 meV when squeezed and by −90 meV when stretched, so its dE/d ln V is −4.48 eV and its dE/dP is 129.0 meV per GPa.", "A slope of under 1 eV in the volume is within the method's error, so even its sign is unsure.", "The remaining notes are on the crystal's structure and ground state.", "The crystal lies 16 meV per atom above another structure of this formula, one from Alexandria in space group P6_3mc."]}, "run_times": {"this_property": ["r²SCAN relaxation in a fixed cell, 5 runs (4 atoms, 700 k-points): from 10 s (1 step) to 22 s (5 steps) on 4 vCPUs (Intel Xeon), summing to 82 s.", "r²SCAN single point with band energies, 3 runs (4 atoms, 144 k-points, bands at 41 k-points): 6 s each on 4 vCPUs (Intel Xeon), summing to 18 s.", "Together these used 6.7 vCPU-minutes."]}}